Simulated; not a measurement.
{"formula": "C10H12ClNO", "space_group": "P-1", "property": "effective masses", "method": {"name": "r²SCAN+rVV10 without spin–orbit coupling or phonons, as the bare bands' conductivity masses, averaged over each edge's carriers at 300 K", "program": "The DFT code and BoltzTraP2 26.3.1"}, "notes": ["A carrier's mass is the harmonic mean over directions.", "The distance to the next band is the least at one k-point, among the states within 0.1 eV of the edge.", "Coordinates of k are in the reciprocal axes of the conventional cell.", "The remaining notes are on the crystal's structure and ground state.", "In a crystal of molecules, the gap in r²SCAN+rVV10 was typically 35 to 45% narrower than by G₀W₀ in our tests."], "caution": "Some of these results are doubtful; see the notes after them.", "values": {"electron_mass_mₑ": 2.5, "electron_masses_by_direction_mₑ": {"at 2° from the normal to the bc plane": 1.6, "at 9° from the normal to the ac plane": 2.4, "at 2° from c": 6.8}, "electron_density_of_states_mass_mₑ": 2.5, "effective_density_of_conduction_states_at_300_K_per_cm3": 9.8e+19, "conduction_bottom_at": "zone-boundary point k = (0, 0.5, 0.5)", "distance_to_the_next_conduction_band_eV": 0.16, "hole_mass_mₑ": 3.5, "hole_masses_by_direction_mₑ": {"along a": 1.3, "at 8° from [01−1]": 12, "at 13° from [011]": 45}, "hole_density_of_states_mass_mₑ": 5.1, "effective_density_of_valence_states_at_300_K_per_cm3": 2.9e+20, "valence_top_at": "zone-boundary point k = (0.5, 0.5, 0.5)", "distance_to_the_next_valence_band_eV": 0.06}, "structure": {"cell": {"a": 4.671, "b": 9.923, "c": 10.802, "alpha": 68.63, "beta": 87.86, "gamma": 80.13}, "sites": [["C", "2i", 0.0044, 0.0883, 0.1316], ["C", "2i", 0.0367, 0.6721, 0.5336], ["C", "2i", 0.0372, 0.9061, 0.3514], ["C", "2i", 0.142, 0.9541, 0.2222], ["C", "2i", 0.1997, 1.0107, 0.6132], ["C", "2i", 0.2317, 0.5453, 0.6367], ["C", "2i", 0.2324, 0.8264, 0.8346], ["C", "2i", 0.3342, 0.8788, 0.7056], ["C", "2i", 0.3719, 0.6805, 0.9317], ["C", "2i", 0.3923, 0.8633, 0.1831], ["H", "2i", 0.0847, 0.1268, 0.031], ["H", "2i", 0.2377, 0.597, 0.9424], ["H", "2i", 0.2735, 0.0495, 0.5122], ["H", "2i", 0.3272, 0.466, 0.5921], ["H", "2i", 0.3999, 0.7579, 0.4599], ["H", "2i", 0.3653, 0.7482, 0.2184], ["H", "2i", 0.4054, 0.5817, 0.6739], ["H", "2i", 0.4103, 0.9023, 0.0753], ["H", "2i", 0.4017, 0.1331, 0.7742], ["H", "2i", 0.5843, 0.6443, 0.8981], ["H", "2i", 0.5203, 0.8149, 0.6777], ["H", "2i", 0.5984, 0.3167, -0.0304], ["O", "2i", 0.2277, 0.3237, 0.4718], ["N", "2i", 0.1789, 0.7738, 0.4488], ["Cl", "2i", 0.028, 0.4509, 0.7742]], "relaxed_in": "r²SCAN+rVV10", "starting_structure": "a measured one from the Crystallography Open Database"}, "ground_state": {"method": "r²SCAN+rVV10", "program": "dft", "energy_above_hull_meV_per_atom": 180, "magnetic_order": "none"}, "notes_on_the_results": {"notes": ["The remaining notes are on the crystal's structure and ground state.", "Its volume ends 10% smaller than in the measured structure from which it began. The calculation leaves out thermal and zero-point expansion."], "on_the_method": {"known_error": "We have no test on crystals of molecules or on bands as narrow as its holes', whose masses depend strongly on the functional, and whose real carriers often hop as small polarons."}}, "run_times": {"this_property": ["r²SCAN+rVV10 single point with band energies, 6 runs (50 atoms, 24 k-points): from 8 s (bands at 1 k-point) to 45 s (bands at 320 k-points) on 16 vCPUs (AMD EPYC), summing to 2.3 min.", "BoltzTraP2, band interpolation and Boltzmann transport (50 atoms, 4 bands, 589 irreducible k-points): 7 s on 4 vCPUs (AMD EPYC).", "Together these used 38 vCPU-minutes."]}}